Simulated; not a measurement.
{"formula": "Ca2GeO4", "space_group": "Pnma", "property": "elastic stiffness", "method": {"name": "r²SCAN, from the stresses under strains of about 1% with the atoms relaxed, at 0 K", "program": "dft", "known_error": "In our tests of r²SCAN on semiconductors and insulators without moments, the bulk modulus was typically 6% from the measured one (167 crystals), and the shear modulus 4%, mostly too high (57)."}, "notes": ["The constants are the independent ones, in Voigt's notation, with x along a and y in the plane of a and b.", "The first three moduli are a polycrystal's, as Hill's means of Reuss's and Voigt's bounds, and they give the sound speeds and the Debye temperature. The hydrostatic bulk modulus is a single crystal's, in the limit of zero pressure. The minimum conductivity is Cahill's estimate of what vibrations alone would carry in the same solid fully disordered, at high temperature, and isn't the crystal's.", "An elastically stable crystal can still have unstable vibrations.", "The remaining notes are on the crystal's structure and ground state.", "The gap in r²SCAN is typically 20 to 30% too narrow, by our tests."], "caution": "The crystal's structure or ground state is in some doubt; see the notes after the results.", "values": {"bulk_modulus_GPa": 93.0, "shear_modulus_GPa": 47.9, "young_modulus_GPa": 123, "poisson_ratio": 0.28, "elastically_stable": true, "elastic_constants_GPa": {"C11": 124, "C12": 62.4, "C13": 64.8, "C22": 150, "C23": 67.0, "C33": 186, "C44": 54.8, "C55": 55.4, "C66": 44.4}, "density_g_per_cm3": 3.56, "hydrostatic_bulk_modulus_GPa": 91.6, "bulk_modulus_bounds_GPa": [91.6, 94.3], "shear_modulus_bounds_GPa": [47.2, 48.7], "universal_anisotropy_index": 0.19, "bulk_over_shear_modulus": 1.94, "young_moduli_along_x_y_z_GPa": [89.6, 111, 142], "linear_compressibilities_along_x_y_z_per_TPa": [5.06, 3.5, 2.36], "longitudinal_sound_speed_km_per_s": 6.64, "transverse_sound_speed_km_per_s": 3.67, "mean_sound_speed_km_per_s": 4.09, "debye_temperature_K": 500, "minimum_lattice_thermal_conductivity_W_per_m_K": 1.3}, "measured": ["Measured: density 3.53 g/cm³ (γ, olivine type)."], "structure": {"cell": {"a": 11.388, "b": 6.777, "c": 5.238}, "sites": [["Ca", "4a", 0, 0, 0], ["Ca", "4c", 0.2204, 0.25, 0.4923], ["Ge", "4c", 0.4039, 0.25, 0.9303], ["O", "4c", 0.0462, 0.25, 0.7125], ["O", "4c", 0.4072, 0.25, 0.2633], ["O", "8d", 0.1637, 0.5438, 0.2837]], "relaxed_in": "r²SCAN", "starting_structure": "a measured one from the Crystallography Open Database"}, "ground_state": {"method": "r²SCAN", "program": "dft", "energy_above_hull_meV_per_atom": 0, "magnetic_order": "none"}, "notes_on_the_results": {"notes": ["The remaining notes are on the crystal's structure and ground state.", "Learned potentials relaxed some other structures of this formula and put them higher, and DFT didn't calculate them, so one may still be lower."]}, "run_times": {"this_property": ["r²SCAN relaxation in a fixed cell for the elastic constants, 7 runs (28 atoms, 48 k-points): from 26 s to 95 s (both of those: 5 steps) on 16 vCPUs, summing to 5.7 min."]}}